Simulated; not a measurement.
{"formula": "Ti6PdGaN2", "space_group": "Fm-3m", "property": "magnetic moments under pressure", "method": {"name": "r²SCAN, from cells of slightly less and more volume with the shape and atoms relaxed, at 0 K", "program": "dft", "known_error": "In our tests of r²SCAN on three strongly magnetic metals, the net moment's fall with pressure was within 12% of the measured one in two of them, but three times too small in YFe₂, and in 29 crystals whose d ln m/d ln V was 1 or more, another meta-GGA found no magnetic order in half, and typically differed by a factor of two in the rest."}, "caution": "Some of these results are doubtful; see the notes after them.", "values": {"log_moment_slope_with_log_volume": 1.19, "hydrostatic_bulk_modulus_GPa": 185}, "structure": {"cell": {"a": 8.184}, "sites": [["Ti", "24d", 0, 0.25, 0.25], ["Pd", "4a", 0, 0, 0], ["Ga", "4b", 0.5, 0.5, 0.5], ["N", "8c", 0.25, 0.25, 0.25]], "relaxed_in": "r²SCAN", "starting_structure": "a calculated one, made by putting other elements into a structure from the Materials Project or the Crystallography Open Database and relaxing it with the learned potential PET-OMat"}, "ground_state": {"method": "r²SCAN", "program": "dft", "energy_above_hull_meV_per_atom": 37, "magnetic_order": "ferromagnetic", "kind_of_order_is_decided_in_this_method": false}, "notes_on_the_results": {"notes": ["With 2% less and more volume (steps of 0.02 in ln V), and the shape and atoms relaxed, in the same magnetic order, the pressure changes by +3.86 and −3.55 GPa, which is a bulk modulus of 185 GPa.", "The integral of the spin density's size, which is 0.20 μB per atom, changes by −2.45% when squeezed and by +2.33% when stretched, so d ln m/d ln V is 1.19. The net moment changes by −0.031 and +0.029 μB per formula unit.", "Its elastic constants didn't settle whether the structure is mechanically stable, and these results are for it with its symmetry kept.", "The remaining notes are on the crystal's structure and ground state.", "The magnetic order is undecided, since the lowest states are too close to rank with confidence. DFT often gives a metal weak moments that the real one lacks, so this one's may not be real."]}, "run_times": {"this_property": ["r²SCAN relaxation in a fixed cell, 3 runs (10 atoms, 9×9×9 k-mesh, spin-polarised, 1 step): 8 to 10 s each on 16 vCPUs (AMD EPYC), summing to 27 s."]}}